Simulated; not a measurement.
{"formula": "La3Ni2Ru", "space_group": "P4/mmm", "property": "Mössbauer parameters", "of": {"nucleus": "99Ru"}, "method": {"name": "r²SCAN", "program": "our DFT code", "known_error": "In our tests its isomer shifts missed 11 measured ones by 0.06 mm/s on average, of a range of 1.9."}, "notes": ["The parameters are for atoms at rest. Velocities are for the γ ray of 89.4 keV. The coupling is eQVzz, for the excited level's tabulated quadrupole moment Q of +231 mb (Stone, IAEA, INDC(NDS)-0833, 2021).", "The isomer shift is against Ru metal, from the density at the nucleus by a straight line that is fitted to the measured shifts of 11 sites. Four of those are complex ions, which we calculated in salts of our own choice. We haven't compared this nucleus's calculated couplings with measured ones."], "structure": {"cell": {"a": 3.514, "c": 10.755}, "sites": [["La", "1a", 0, 0, 0], ["La", "2g", 0, 0, 0.3338], ["Ni", "2h", 0.5, 0.5, 0.1593], ["Ru", "1d", 0.5, 0.5, 0.5]], "relaxed_in": "r²SCAN", "starting_structure": "a calculated one from the Alexandria database"}, "values": {"sites": {"Ru": {"isomer_shift_mm_per_s": -0.04, "quadrupole_coupling_mm_per_s": 0.23, "Vzz_1e21_V_per_m2": 3.0, "asymmetry": 0, "Vzz_axis": "along c"}}}, "ground_state": {"method": "r²SCAN", "program": "our DFT code", "energy_above_hull_meV_per_atom": 123, "magnetic_order": "none"}, "repeats": [{"of": "a Mössbauer calculation", "report": ["Mössbauer parameters of ⁹⁹Ru, by VASP in r²SCAN, for the crystal at rest and without moments. Every atom is held where it was in our DFT code's calculation of the quadrupole splitting.", "Ru: quadrupole coupling eQVzz +0.26 mm/s, from Vzz = +3.32 along c and η = 0.", "Vzz is in 10²¹ V/m², and the coupling is for Q = +231 mb, which is the excited level's.", "By ABINIT in r²SCAN, with every atom held where it was in our DFT code's calculation, the isomer shift of ⁹⁹Ru is −0.09 mm/s at Ru. ABINIT freezes the core electrons, so it has a straight-line calibration of its own, which misses 11 measured sites by 0.06 mm/s on average.", "ABINIT's shift is for our DFT code's structure, and comes from a line of its own, fitted to nearly the same measured crystals. The number of sites follows from the structure, which the repeat holds, so it isn't checked."]}], "notes_on_the_results": {"notes": ["By Löwdin's projections, Ru's d orbitals hold 7.46 electrons, and dxy + dx²−y² − (dxz + dyz)/2 − dz² is −0.08, with z along the axis of Vzz. These counts move charge from anions to cations, so they compare only between sites with like neighbours, and to about 0.03 electron. A positive imbalance makes Vzz more positive, but uneven p orbitals, which aren't counted, often outweigh it."]}, "run_times": {"this_property": ["Our DFT code, r²SCAN single point with electric field gradients (6 atoms, 2,890 k-points): 17 s on 16 vCPUs (Intel Xeon).", "Our DFT code, r²SCAN single point with electric field gradients (6 atoms, 1,296 k-points): 40 s on 4 vCPUs (Intel Xeon).", "Our DFT code, r²SCAN single point (6 atoms, 726 k-points): 50 s on 4 vCPUs (Intel Xeon).", "Together these used 11 vCPU-minutes."]}}